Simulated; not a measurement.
{"formula": "Mo", "space_group": "Im-3m", "property": "relaxed structure and ground state", "method": {"name": "SCAN", "program": "VASP 6.6.1", "in_general": "The crystal is relaxed with density functional theory in VASP, a plane-wave PAW code, using SCAN, a meta-GGA functional, with spin. DFT starts from a learned potential's guess (PET-MAD or PET-OMat) where that lies near the starting structure, and from the starting structure too where the guess goes far. A few collinear magnetic orders are tried wherever a moment survives, and the relaxation keeps the starting symmetry unless such an order lowers it. All this is at 0 K, for perfectly ordered crystals, without zero-point energy, spin–orbit coupling, a Hubbard U or long-range dispersion forces. VASP gives the energies, forces and stresses, and our own optimiser moves the atoms and the cell, with the stress corrected for the finite cutoff."}, "values": {"volume_Å3_per_atom": 15.54, "density_g_per_cm3": 10.25, "formation_energy_eV_per_atom": 0.0, "band_gap_eV": 0.0, "magnetic_order": "none"}, "structure": {"cell": {"a": 3.144}, "sites": [["Mo", "2a", 0, 0, 0]], "relaxed_in": "SCAN", "starting_structure": "a measured one from the Crystallography Open Database", "before_relaxation": {"space_group": "Im-3m", "cell": {"a": 3.146}, "sites": [["Mo", "2a", 0, 0, 0]]}}, "measured": ["Measured at an unlisted temperature: a = 3.146 Å (Bernuy-Lopez et al., Chemistry of Materials, 2007; COD 4001313). The relaxed volume is 0.2% smaller."], "notes_on_the_results": {"notes": ["Relaxed Mo: space group Im-3m, 1 atom in the primitive cell, 15.54 Å³ per atom, 10.25 g/cm³", "Neighbours: Mo has 14 Mo (8 at 2.72 and 6 at 3.14 Å).", "Formation energy: 0.000 eV per atom, from bcc Mo (space group Im-3m).", "Magnetism: no moments. No lower state came from starting with parallel spins.", "Band gap (SCAN): none, so it is a metal. The density of states at the Fermi level, averaged over about 0.1 eV, is 0.54 per eV per atom."]}, "run_times": {"this_calculation": ["VASP, SCAN single point, 3 runs (1 atom, light settings): from 22 s (14×14×14 k-mesh) to 43 s (14×14×14 k-mesh, spin-polarised) on 4 vCPUs (AMD EPYC), summing to 92 s.", "The learned potential PET-OMat, finite-difference Hessian to precondition DFT's relaxation, 2 runs (1 atom): 6 to 8 s each on 4 vCPUs.", "VASP, SCAN relaxation, 2 runs (1 atom, 3 steps): 61 s (15×15×15 k-mesh) and 1.7 min (20×20×20 k-mesh) on 4 vCPUs (AMD EPYC).", "VASP, SCAN single point with band energies (1 atom, 14×14×14 k-mesh, bands at 232 k-points): 42 s on 4 vCPUs (AMD EPYC).", "Together these used 21 vCPU-minutes."]}}